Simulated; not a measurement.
{"formula": "Rb2HPO4·2H2O", "space_group": "P2_1/c", "property": "band gap under pressure", "method": {"name": "r²SCAN, from cells of slightly less and more volume with the shape and atoms relaxed, at 0 K", "program": "dft", "known_error": "In our tests of r²SCAN on nine mostly stiff crystals without moments, the gap's dE/d ln V was on average 1.0 eV from the measured one and its dE/dP 7 meV per GPa, though a soft crystal's error per GPa can be many times that."}, "notes": ["The remaining notes are on the crystal's structure and ground state.", "The gap in r²SCAN is typically 20 to 30% too narrow, by our tests."], "structure": {"cell": {"a": 7.411, "b": 13.623, "c": 7.778, "beta": 118.32}, "sites": [["Rb", "4e", 0.24, 0.0811, 0.2589], ["Rb", "4e", 0.247, 0.7346, 0.757], ["H", "4e", 0.1849, 0.5255, 0.3874], ["H", "4e", 0.1556, 0.5843, 0.9589], ["H", "4e", 0.2604, 0.2348, 0.9908], ["H", "4e", 0.3302, 0.5267, 0.1303], ["H", "4e", 0.3625, 0.582, 0.5646], ["P", "4e", 0.2358, 0.1456, 0.7394], ["O", "4e", 0.0774, 0.0792, 0.754], ["O", "4e", 0.1307, 0.2211, 0.5756], ["O", "4e", 0.2156, 0.5847, 0.4696], ["O", "4e", 0.301, 0.5892, 0.058], ["O", "4e", 0.3539, 0.2049, 0.9415], ["O", "4e", 0.405, 0.0898, 0.722]], "relaxed_in": "r²SCAN", "starting_structure": "a measured one from the Crystallography Open Database"}, "values": {"gap_slope_with_pressure_meV_per_GPa": 196, "gap_slope_with_log_volume_eV": -5.44, "least_direct_gap_slope_with_log_volume_eV": -5.72, "hydrostatic_bulk_modulus_GPa": 27.7}, "ground_state": {"method": "r²SCAN", "program": "dft", "energy_above_hull_meV_per_atom": 0, "band_gap_eV": 5.48, "magnetic_order": "none"}, "notes_on_the_results": {"notes": ["With 2% less and more volume (steps of 0.02 in ln V), and the shape and atoms relaxed, the pressure changes by +0.58 and −0.52 GPa, which is a bulk modulus of 27.7 GPa. Each 1% of volume changes a by 0.55%, b by 0.12% and c by 0.56%, and the angles too.", "The r²SCAN gap changes by +109 meV when squeezed and by −109 meV when stretched, so dE/d ln V is −5.44 eV and dE/dP is 196.4 meV per GPa.", "The least direct gap changes by +115 meV when squeezed and by −114 meV when stretched, so its dE/d ln V is −5.72 eV and its dE/dP is 206.6 meV per GPa."]}, "run_times": {"this_property": ["r²SCAN relaxation in a fixed cell, 9 runs (56 atoms, 60 k-points): from 57 s (4 steps) to 5.1 min (9 steps) on 16 vCPUs (Intel Xeon), summing to 21 min.", "r²SCAN single point with band energies, 3 runs (56 atoms, 18 k-points, bands at 18 k-points): 21 to 29 s each on 16 vCPUs (Intel Xeon), summing to 71 s.", "Together these used 5.8 vCPU-hours."]}}